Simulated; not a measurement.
{"formula": "LiTl2VBr6", "space_group": "P-1", "property": "relaxed structure and formation energy", "method": {"name": "r²SCAN+U+rVV10 (U = 1 eV on V)", "program": "our DFT code", "known_error": "On oxides and halides with a U in our tests, it missed measured formation enthalpies by 0.03 eV per atom and volumes by 2% on average. Its competing phases and elements may have used any of our builds. Put on one zero, their energies agreed within 0.13 meV per atom in nine of ten, but about one magnetic run in fifty ended in another state."}, "notes": ["A learned potential took the relaxation's first steps, and DFT finished it. No distortion of lower symmetry was looked for, except any that an order of spins or orbitals brings, so the crystal may be unstable against one.", "The values with spin–orbit coupling rest on a further run, with no atom moved and the spins started along c. All the others leave it out. In our tests on six compounds, our DFT code and VASP differed by 0.01 eV per atom on average in the coupling's effect on the formation energy.", "The hull is built from a list of measured and predicted phases of these elements, in the same method. Most of those were relaxed by a learned potential and then loosely by DFT, which in a few left the potential's cell as it was.", "The energies of the metals with a U, and of O₂, F₂ and Cl₂, each have a shift that is fitted to measured formation enthalpies.", "A label such as Br1 counts that element's sites, in the structure's order.", "The formation energy is relative to bcc Li, hcp Tl, V's fitted energy and solid Br₂.", "Our list of phases has no other structure of this formula, so none was compared.", "Its gap is called direct or indirect in the zone of the magnetic cell, which is twice as large as the crystal's primitive cell and folds its bands.", "In our tests on five chlorides and bromides, the gap in r²SCAN with a U was up to 1.5 eV too narrow.", "r²SCAN+U+rVV10 can choose the wrong magnetic order, or give one to a crystal that really has none.", "With a U, an order of the d orbitals can distort a crystal far more than it really does."], "caution": "Some of these results are doubtful; see the notes after them.", "values": {"formation_energy_eV_per_atom": -1.155, "energy_above_hull_meV_per_atom": 0, "band_gap_eV": 1.41, "gap_is_direct": false, "least_direct_gap_eV": 1.51, "density_g_per_cm3": 5.56, "volume_Å3_per_atom": 28.24, "magnetic_order": "antiferromagnetic", "kind_of_order_is_decided_in_this_method": true, "net_moment_μB_per_formula_unit": 0.0, "formation_energy_with_spin_orbit_eV_per_atom": -1.115, "band_gap_with_spin_orbit_eV": 1.38, "dimensions_of_bonding": 3, "is_polar": false, "nearest_neighbours_Å": {"V–Br": 2.54, "Li–Br": 2.62, "Tl–Br": 3.32}, "neighbours": {"Li": "6 Br (2 at 2.62, 2 at 2.69 and 2 at 2.70 Å) [LiBr₆ octahedron, angles 83 to 97°]", "Tl": "9 Br at 3.32 to 3.72 Å [2 more Br at 4.19 to 4.30 Å]", "V": "6 Br (4 at 2.54 and 2 at 2.56 Å) [VBr₆ octahedron]", "Br1": "1 V at 2.54 Å, 1 Li at 2.62 Å and 3 Tl (1 at 3.41, 1 at 3.59 and 1 at 3.72 Å)", "Br2": "1 V at 2.56 Å, 1 Li at 2.70 Å and 3 Tl (1 at 3.32, 1 at 3.51 and 1 at 3.62 Å)", "Br3": "1 V at 2.54 Å, 1 Li at 2.69 Å and 3 Tl (1 at 3.33, 1 at 3.55 and 1 at 3.63 Å)"}, "shortest_distances_of_other_pairs_Å": {"Li–V": 3.21}, "lowest_mixture_of_other_formulas": [{"formula": "Tl3V2Br9", "space_group": "P6_3/mmc", "share_of_atoms": 0.7, "formation_energy_eV_per_atom": -1.018, "structure_is_by_analogy": true}, {"formula": "LiBr", "space_group": "Fm-3m", "share_of_atoms": 0.2, "formation_energy_eV_per_atom": -1.736, "structure_is_from": "the Materials Project"}, {"formula": "TlBr", "space_group": "Pm-3m", "share_of_atoms": 0.1, "formation_energy_eV_per_atom": -0.954, "structure_is_from": "the Materials Project"}], "energy_above_that_mixture_meV_per_atom": 0}, "structure": {"cell": {"a": 6.413, "b": 7.127, "c": 7.165, "alpha": 60.97, "beta": 82.07, "gamma": 81.57}, "sites": [["Li", "1a", 0, 0, 0], ["Tl", "2i", 0.2746, 0.6754, 0.6585], ["V", "1d", 0.5, 0, 0], ["Br", "2i", 0.2064, 0.1666, 0.1665], ["Br", "2i", 0.2924, 0.1611, 0.667], ["Br", "2i", 0.3003, 0.6671, 0.1539]], "relaxed_in": "r²SCAN+U+rVV10 (U = 1 eV on V)", "before_relaxation": {"source": "a calculated one, made by putting other elements into a structure from the Materials Project or the Crystallography Open Database and relaxing it with the learned potential PET-OMat", "space_group": "P-3m1", "cell": {"a": 7.493, "c": 6.498}, "sites": [["Li", "1a", 0, 0, 0], ["Tl", "2d", "1/3", "2/3", 0.3437], ["V", "1b", 0, 0, 0.5], ["Br", "6i", 0.1599, 0.8401, 0.7304]]}}, "notes_on_the_results": {"notes": ["The crystal's relaxation began in space group P-3m1 with 10 atoms in the primitive cell, and didn't keep that symmetry.", "Through its 6 Br, Li shares faces with 2 Tl and 2 V, edges with 4 Tl, and corners with 4 Tl. Through its 9 Br, Tl shares faces with 1 Li, 1 Tl and 2 V, edges with 2 Li, 4 Tl and 1 V, and corners with 2 Li, 6 Tl and 1 V. Through its 6 Br, V shares faces with 2 Li and 4 Tl, edges with 2 Tl, and corners with 2 Tl.", "Occupations of the d shells' natural orbitals, out of 1 for each spin, with U = 1 eV on V: V, majority 0.99 × 2, 0.33, 0.31, 0.14 and minority 0.25, 0.24, 0.09, 0.07, 0.06.", "The electrons with a U may settle in several states, and this is the lowest that a search found in this cell. The orbitals with a U have less symmetry than the starting structure, and the atoms were free to follow."]}, "run_times": {"relaxation_and_ground_state": ["Our DFT code, r²SCAN+U+rVV10 single point (10 atoms, 36 k-points, spin-polarised): 37 s on 4 vCPUs (Intel Xeon).", "Our DFT code, r²SCAN+U+rVV10 search for the lowest filling of the orbitals, 3 runs (spin-polarised, light settings): from 23 s (20 atoms, 6 k-points) to 2.5 min (10 atoms, 9 k-points) on 4 vCPUs, summing to 5.3 min.", "Our DFT code, r²SCAN+U+rVV10 single point, 16 runs (10 atoms): from 8 s (32 k-points, spin-polarised) to 36 s (36 k-points, spin-polarised) on 4 vCPUs, summing to 4.6 min.", "Our DFT code, r²SCAN+U+rVV10 single point, 12 runs (20 atoms, spin-polarised, light settings): from 5 s (12 k-points) to 24 s (36 k-points) on 16 vCPUs, summing to 2.2 min.", "Our DFT code, r²SCAN+U+rVV10 relaxation, 7 runs (spin-polarised): from 17 s (10 atoms, 32 k-points, 8 steps) to 42 s (20 atoms, 75 k-points, 2 steps) on 16 vCPUs (Intel Xeon), summing to 3.1 min.", "Our DFT code, r²SCAN+U+rVV10 single point with band energies, 3 runs (20 atoms, spin-polarised): from 31 s (12 k-points, bands at 11 k-points) to 75 s (75 k-points, bands at 94 k-points) on 16 vCPUs (Intel Xeon), summing to 2.6 min.", "Our DFT code, r²SCAN+U+rVV10+SOC single point with band energies (20 atoms, 12 k-points, bands at 11 k-points): 57 s on 16 vCPUs (Intel Xeon).", "Together these used 3.1 vCPU-hours."]}}